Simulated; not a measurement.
{"formula": "Ca3Mg", "space_group": "P6_3/mmc", "property": "optical response and colour of a metal", "method": {"name": "r²SCAN", "program": "dft", "known_error": "In our tests on 21 metals, its reflectance near 633 nm missed the measured one by 4 percentage points in the median, but by 19 to 28 in copper, TiN and AuAl₂, and in an earlier test by 38 in VN."}, "notes": ["The spectrum is that of independent particles, without local fields or spin–orbit coupling. The free electrons' damping isn't calculated, but taken as 0.1 eV. The transitions between bands are smeared by 0.1 eV, and their lifetimes, which would smooth peaks and dips, are left out.", "A reflectance is a flat surface's at normal incidence, and the colour is that of its mirror reflection in daylight. They and ε are means over polarisations. The film is free-standing and has that mean ε, and the sunlight is AM1.5G. The sphere is far smaller than the wavelength, and a value for a range is a mean over photon energy.", "These are the figures of the magnetic order that is given, and can change much with that order. The plasma energy and colour can be far off if the moments are false.", "The lowest plasmon is taken as the first energy at which ε₁ rises through zero with an ε₂ under 2, or under 5 if that zero is sharp. The strongest peak of energy loss can lie far higher. Over 8 eV ε₁ often grazes zero, so the plasmon can be many eV wide, and another zero could have counted. Its energy hasn't been tested against measurement."], "caution": "The crystal's structure or ground state is in some doubt; see the notes after the results.", "values": {"unscreened_plasma_energy_of_free_electrons_eV": 3.37, "least_unscreened_plasma_energy_over_polarisations_eV": 3.05, "polarisation_of_plasmon_and_onset": "across c", "lowest_plasmon_eV": 8.99, "interband_onset_eV": null, "reflectance_percent": {"450 nm": 55, "550 nm": 67, "633 nm": 76, "650 nm": 79}, "permittivity_at_633_nm": {"ε1": -8.0, "ε2": 3.9}, "interband_ε2": {"0.5 eV": 100, "0.75 eV": 41, "1 eV": 22, "1.25 eV": 11, "1.5 eV": 6.9, "2 eV": 3.8, "3 eV": 2.8, "5 eV": 3.5}, "plasmonic_quality_−ε1/ε2_at_633_nm": 2.1, "colour_CIELAB": {"L*": 86, "a*": 2, "b*": 10, "C*": 10}, "sunlight_absorbed_by_an_opaque_piece_percent": 25, "daylight_through_a_10_nm_film_percent": 61, "width_of_hyperbolic_range_eV": 0.0, "absorption_of_a_small_sphere_in_water_um2_per_um3": {"400 to 700 nm": 63, "700 to 1350 nm": 4.1}, "mean_interband_ε2_from_800_to_2500_nm": 30}, "structure": {"cell": {"a": 7.492, "c": 6.054}, "sites": [["Ca", "6h", 0.8293, 0.6586, 0.25], ["Mg", "2c", "1/3", "2/3", 0.25]], "relaxed_in": "r²SCAN", "starting_structure": "a calculated one from the Materials Project"}, "ground_state": {"method": "r²SCAN", "program": "dft", "energy_above_hull_meV_per_atom": 44, "magnetic_order": "ferromagnetic", "kind_of_order_is_decided_in_this_method": false}, "notes_on_the_results": {"notes": ["The free electrons' plasma energy is 3.37 eV (3.5 across c and 3.0 along c). The plasmon is given for light polarised across c, where the crystal conducts best. With the transitions between bands, the lowest plasmon lies at 8.99 eV, where that polarisation's ε₁ rises through zero and ε₂, with the free electrons' part, is 0.19.", "Up to 8 eV, the mean ε₂ of the transitions between bands has a local peak of 3.5 at 5.0 eV. For light polarised across c, the ε₂ of the transitions between bands is already over 1 at 0.3 eV, the lowest energy that is looked at, so no onset is given. A clear window, in which it stays under 1 just above the plasmon, is looked for only where the plasmon lies under 5 eV.", "Between 0.5 and 5 eV, a small sphere of it in water absorbs with its most prominent peak at 3.12 eV, where its cross-section for each volume is 113 μm² per μm³ and ε is −3.2 + 2.8i for the polarisation that absorbs most. The sphere's plasmon needs ε₁ near −3.5 and a small ε₂.", "The remaining notes are on the crystal's structure and ground state.", "Another structure of this formula, one from Alexandria in space group P4/mmm, lies 27 meV per atom below the crystal.", "The magnetic order is undecided, since a rougher run with opposed spins, which are slight within the atomic spheres, ended near or below parallel spins and wasn't followed up. DFT often gives a metal weak moments that the real one lacks, so this one's may not be real."]}, "run_times": {"this_property": ["r²SCAN single point with independent-particle optics (8 atoms, 392 k-points, 154 bands, k·p interpolation between the k-points, spin-polarised): 2.3 min on 4 vCPUs (AMD EPYC)."]}}